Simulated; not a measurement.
{"formula": "ThCd2Sn", "space_group": "P4/mmm", "property": "electric field gradients and quadrupole couplings", "method": {"name": "r²SCAN", "program": "dft", "known_error": "In our tests on 74 crystals, 83 quadrupole couplings of various elements lay typically 10% from the measured ones, and within 25% four times in five, though small ones can be far off."}, "notes": ["The gradients are for atoms at rest. Vzz is the tensor's principal value of largest size. A coupling is the size of eQVzz/h, for the isotope's tabulated quadrupole moment Q (Stone, IAEA, INDC(NDS)-0833, 2021).", "Spin–orbit coupling is left out, which can move the gradients at and beside Th and Sn. In our tests it moved some heavy elements' by next to nothing, and Bi's in Bi₂Se₃ by over half.", "We haven't compared a gradient at Th with measurement, so the known error doesn't cover it."], "caution": "Some of these results are doubtful; see the notes after them.", "structure": {"cell": {"a": 4.577, "c": 4.947}, "sites": [["Th", "1a", 0, 0, 0], ["Cd", "2e", 0, 0.5, 0.5], ["Sn", "1c", 0.5, 0.5, 0]], "relaxed_in": "r²SCAN", "starting_structure": "a calculated one from the Open Quantum Materials Database"}, "values": {"sites": {"Th": {"Vzz_1e21_V_per_m2": 8.6, "asymmetry": 0.0, "Vzz_axis": "along c", "isotope": "229Th", "quadrupole_coupling_size_MHz": 647, "highest_NQR_line_MHz": 194}, "Cd": {"Vzz_1e21_V_per_m2": 6.7, "asymmetry": 0.49}, "Sn": {"Vzz_1e21_V_per_m2": 28.3, "asymmetry": 0.0}}}, "ground_state": {"method": "r²SCAN", "program": "dft", "energy_above_hull_meV_per_atom": 22, "magnetic_order": "none"}, "notes_on_the_results": {"notes": ["At Cd and Sn, a coarser mesh of k-points may change the gradient by up to a quarter, or by 0.04 × 10²¹ V/m² where it is small."]}, "run_times": {"this_property": ["r²SCAN single point with electric field gradients (4 atoms, 9,248 k-points): 18 s on 16 vCPUs (Intel Xeon).", "r²SCAN single point with electric field gradients (4 atoms, 3,718 k-points): 51 s on 4 vCPUs (Intel Xeon).", "Together these used 8.2 vCPU-minutes."]}}